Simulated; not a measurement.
{"formula": "C20H10CoN12", "space_group": "P-1", "property": "magnetic ground state among collinear orders", "method": {"name": "r²SCAN+rVV10", "program": "dft", "known_error": "On insulators without a U in our tests, it told rightly whether a magnet has a net moment or is an antiferromagnet in 124 of 135, missed measured ordered moments by 0.4 μB on average, and gave an order to 9 of 22 that really have none. Its competing phases and elements may have used any of our builds. Put on one zero, their energies agreed within 0.13 meV per atom in nine of ten, but about one magnetic run in fifty ended in another state."}, "notes": ["The moments are spins alone, and a site's is that within a sphere whose radius is about 0.4 of its atom's shortest bond.", "A label such as N1 counts that element's sites, in the structure's order.", "Without a U, the gap in r²SCAN+rVV10 of a compound with moments on an open d shell can be several times too narrow."], "caution": "Some of these results are doubtful; see the notes after them.", "structure": {"cell": {"a": 7.148, "b": 7.852, "c": 9.207, "alpha": 75.11, "beta": 79.86, "gamma": 89.29}, "sites": [["Co", "1a", 0, 0, 0], ["C", "2i", 0.0591, 0.663, 0.7705], ["C", "2i", 0.1051, 0.5525, 0.6755], ["C", "2i", 0.1159, 0.8408, 0.7098], ["C", "2i", 0.2047, 0.6143, 0.5243], ["C", "2i", 0.2139, 0.9002, 0.5588], ["C", "2i", 0.261, 0.7892, 0.4623], ["C", "2i", 0.3136, 0.7219, 0.0957], ["C", "2i", 0.3507, 0.2741, 0.9229], ["C", "2i", 0.4601, 0.4523, 0.2061], ["C", "2i", 0.4762, 0.6312, 0.1289], ["N", "2i", 0.0987, 0.9841, 0.7705], ["N", "2i", 0.1784, 0.1227, 0.6673], ["N", "2i", 0.182, 0.8037, 0.0681], ["N", "2i", 0.2128, 0.1867, 0.9704], ["N", "2i", 0.2474, 0.0749, 0.5407], ["N", "2i", 0.4371, 0.3037, 0.2691], ["H", "2i", -0.0169, 0.6153, 0.8863], ["H", "2i", 0.0664, 0.4134, 0.717], ["H", "2i", 0.2372, 0.5204, 0.4561], ["H", "2i", 0.3185, 0.1657, 0.4453], ["H", "2i", 0.3375, 0.8383, 0.3467]], "relaxed_in": "r²SCAN+rVV10", "starting_structure": "a measured one from the Crystallography Open Database"}, "values": {"magnetic_order": "antiferromagnetic", "kind_of_order_is_decided_in_this_method": false, "net_moment_μB_per_formula_unit": 0.0, "site_moments_μB": {"Co": [2.57, -2.57], "N1": [0.03, -0.03]}, "list_of_orders": [{"order": "the ground state's order (spins opposed in all of the Co–Co pairs at 7.15 Å, all at 7.85 Å and all at 9.21 Å)", "energy_meV_per_magnetic_atom": -2.1}, {"order": "spins opposed in all of the Co–Co pairs at 7.15 Å, all at 7.85 Å and none at 9.21 Å", "energy_meV_per_magnetic_atom": -2.1}, {"order": "spins opposed in all of the Co–Co pairs at 7.15 Å, none at 7.85 Å and all at 9.21 Å", "energy_meV_per_magnetic_atom": -2.1}, {"order": "spins opposed in all of the Co–Co pairs at 7.15 Å, none at 7.85 Å and none at 9.21 Å", "energy_meV_per_magnetic_atom": -2.1}, {"order": "parallel spins", "energy_meV_per_magnetic_atom": 0}]}, "ground_state": {"method": "r²SCAN+rVV10", "program": "dft", "energy_above_hull_meV_per_atom": 325}, "notes_on_the_results": {"notes": ["By their coarse meshes of k-points, the list's energies can be several meV off.", "Its volume ends 6% smaller than in the measured structure from which it began. The calculation leaves out thermal and zero-point expansion.", "Spins are opposed in all of the Co–Co pairs at 7.15 Å and in all at 7.85 Å. The spins form alternating (111) layers, 5.1 Å apart. With its spins parallel, the net moment is 3.00 μB per formula unit, which counts the spin outside the spheres too.", "This is the lowest state found from nine collinear starts. The list's distances and energies, per Co, are from rougher runs with fewer k-points, on the structure relaxed from parallel spins. With the full k-points, and relaxed only where that promised a gain, this state lies 2.1 meV per Co below parallel spins. Relaxing this order promised next to no gain, so its structure is the one to which the parallel start relaxed. The list leaves out further states, from 0.0 up.", "Other spin states of Co were relaxed from the one that is given, of a net 3 μB per Co, with any net moment held. They kept its symmetry, so another distortion could lower them. The state of 1 μB lies 42 meV per Co lower. So the state of 3 μB, to which every other result here belongs, isn't the lowest."]}}